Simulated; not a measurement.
{"formula": "LaPd4Pt2", "space_group": "I4/mmm", "property": "optical response and colour of a metal", "method": {"name": "r²SCAN", "program": "dft", "known_error": "In our tests on 21 metals, its reflectance near 633 nm missed the measured one by 4 percentage points in the median, but by 19 to 28 in copper, TiN and AuAl₂, and in an earlier test by 38 in VN."}, "notes": ["The spectrum is that of independent particles, without local fields or spin–orbit coupling. The free electrons' damping isn't calculated, but taken as 0.1 eV. The transitions between bands are smeared by 0.1 eV, and their lifetimes, which would smooth peaks and dips, are left out.", "A reflectance is a flat surface's at normal incidence, and the colour is that of its mirror reflection in daylight. They and ε are means over polarisations. The film is free-standing and has that mean ε, and the sunlight is AM1.5G. The sphere is far smaller than the wavelength, and a value for a range is a mean over photon energy.", "r²SCAN misplaces the f levels of La, so the transitions from or to them are unreliable.", "The lowest plasmon is taken as the first energy at which ε₁ rises through zero with an ε₂ under 2, or under 5 if that zero is sharp. The strongest peak of energy loss can lie far higher. Over 8 eV ε₁ often grazes zero, so the plasmon can be many eV wide, and another zero could have counted. Its energy hasn't been tested against measurement."], "values": {"unscreened_plasma_energy_of_free_electrons_eV": 4.99, "least_unscreened_plasma_energy_over_polarisations_eV": 4.45, "polarisation_of_plasmon_and_onset": "along c", "lowest_plasmon_eV": 23.55, "interband_onset_eV": null, "reflectance_percent": {"450 nm": 52, "550 nm": 52, "633 nm": 55, "650 nm": 55}, "permittivity_at_633_nm": {"ε1": -2.4, "ε2": 19}, "interband_ε2": {"0.5 eV": 69, "0.75 eV": 38, "1 eV": 24, "1.25 eV": 24, "1.5 eV": 22, "2 eV": 18, "3 eV": 13, "5 eV": 7.7}, "plasmonic_quality_−ε1/ε2_at_633_nm": 0.13, "colour_CIELAB": {"L*": 78, "a*": 1, "b*": 1, "C*": 2}, "sunlight_absorbed_by_an_opaque_piece_percent": 39, "daylight_through_a_10_nm_film_percent": 26, "width_of_hyperbolic_range_eV": 0.0, "absorption_of_a_small_sphere_in_water_um2_per_um3": {"400 to 700 nm": 16, "700 to 1350 nm": 5.9}, "mean_interband_ε2_from_800_to_2500_nm": 32}, "structure": {"cell": {"a": 6.76, "c": 5.364}, "sites": [["La", "2a", 0, 0, 0], ["Pd", "8h", 0.2953, 0.2953, 0], ["Pt", "4d", 0, 0.5, 0.25]], "relaxed_in": "r²SCAN", "starting_structure": "a calculated one from the Alexandria database"}, "ground_state": {"method": "r²SCAN", "program": "dft", "energy_above_hull_meV_per_atom": 28, "magnetic_order": "none"}, "notes_on_the_results": {"notes": ["The free electrons' plasma energy is 4.99 eV (4.4 across c and 5.9 along c). The plasmon is given for light polarised along c, where the crystal conducts best. That polarisation's ε₁ first rises through zero at 8.14 eV, but with an ε₂ of 2.1 that is too damped to count as a plasmon. With such a loss a zero counts only if its width is under a fifth of its energy, and this one's width is 1.96 eV. The lowest zero that is sharp, or has little loss, is the plasmon at 23.55 eV.", "For light polarised along c, the ε₂ of the transitions between bands is already over 1 at 0.3 eV, the lowest energy that is looked at, so no onset is given. A clear window, in which it stays under 1 just above the plasmon, is looked for only where the plasmon lies under 5 eV.", "At 633 nm, depending on the polarisation, it reflects 52% across c and 61% along c, a contrast of 10 points by the unrounded values.", "The absorption of a small sphere of it in water has no strong, clear peak between 0.5 and 5 eV, but rises to 69 μm² per μm³ by 5 eV. The sphere's plasmon needs ε₁ near −3.5 and a small ε₂.", "From 2.09 eV to 2.70 eV, ε₁ is negative for one polarisation and positive for another, and that is the widest of several such stretches. But to count as hyperbolic it has to be larger in size than ε₂ in both, and no such range is 0.05 eV wide. Within that stretch it comes nearest at 2.36 eV, where ε is 2.0 + 16i across c and −7.3 + 16i along c."]}, "run_times": {"this_property": ["r²SCAN single point with independent-particle optics (7 atoms, 8×8×8 k-mesh, 139 bands, k·p interpolation between the k-points): 1.7 min on 4 vCPUs (AMD EPYC)."]}}